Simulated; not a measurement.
{"material": "amorphous SiO₂/largely crystalline HfO₂ with an oxide layer of Hg", "family": "dipole layers between amorphous silica and largely crystalline hafnia", "design": {"dopant": "Hg", "codopant": null, "share": 50}, "added_cations_1e14_per_cm2": {"Hg": 7.26}, "method": "Learned potentials made this structure. NEP89 quenched the two films, and PET-MAD relaxed them, and then, with every mass set to 25 u, melted the middle of the stack at 5000 K, held it at 3200 K for 4.5 ps, cooled it to 1400 K in 9 ps and then to 100 K, and relaxed it. r²SCAN at 500 eV (PAW, Γ point, dipole correction) then relaxed it for up to 12 steps, towards 0.12 eV/Å. Atoms tagged 0 stayed where the potentials put them, and those tagged 2 moved as one body. The undoped stacks' and crystalline oxides' values were calculated beforehand in the DFT code, with the same PAW files. A threshold shift is the vacuum step of a blank, which is the same stack with a layer of HfO₂, less this stack's.", "check_against_measurements": "This method missed its check: for six elements, differences between mean shifts were 0.32 V off, where 0.25 was allowed and predicting no change gives 0.44. That supports a large change's direction, and not its size. The other quantities are unchecked. No measured shift was compared for Hg.", "limits": "There is no silicon channel, gate metal or fixed charge, and the layer was put at the interface by hand. The potentials have no explicit long-range electrostatics. PET-MAD's energies favour large dipoles more than r²SCAN's do, so it probably exaggerates differences between layers. The slab's free faces can set its gap. The melt's height is fixed by an assumed volume for each oxide, which the added thickness mostly repeats.", "note": "This is one small glass. Its step scatters from glass to glass by 0.6 to 1.2 V, depending on the layer, so only the mean of many is a prediction. A state's shares are as the DFT code divides it among the atoms, and another division would give other shares.", "zero_of_the_shifts": "The blank only adds HfO₂ to HfO₂, which should shift nothing, yet its vacuum step lies 0.26 ± 0.05 V from that of the stack with no layer, for an unknown cause. So the zero of these shifts is unsure by about that much, and those from the blank were mostly more negative than the measured ones.", "left_out_of_the_mean_because": "the gap was under 0.2 eV", "r2SCAN": {"vacuum_step_hafnia_less_silica_eV": -0.744, "slab_gap_eV": 0.031, "highest_filled_state_shares": {"O": 0.69, "Si": 0.0, "Hf": 0.03, "Hg": 0.28}, "lowest_empty_state_shares": {"O": 0.52, "Si": 0.01, "Hf": 0.02, "Hg": 0.45}, "threshold_shift_V": -1.085, "largest_force_left_eV_per_angstrom": 0.637, "dopants": {"Hg": {"effective_coordination_number": 2.61, "oxygen_bond_angstrom": 2.118, "share_of_its_oxygens_on_Si": 0.33, "share_of_its_oxygens_on_Hf": 0.67}}, "Si_O_Si_bridges": 44, "oxygens_on_one_Si": 8, "O_O_bonds": 0}, "structure_from_the_learned_potentials": {"cell_angstrom": [10.5, 10.5, 29.0], "elements": "O O Si O O Si O O O O Si Si O Si O O Si Si Si O Si O O O Si Si O O O O Si Si O O O O Si O O O O O Si O Si Si O Si O O O O Si O O O O O O O O Si O Si Si Si O O Si O O O O O Hf O O O O O O Hf Hf Hf Hf O Hf Hf O O O O O O O Hf O Hf O O O O O O Hf O Hf Hf O O Hf O Hf O O O O O Hf Hf Hf O O Hf O O O Hf O O O Hf Hf O O Hf O O O O Hf Hf O O O Hg O Hg O Hg Hg Hg Hg O O O O Hg Hg O", "tags": "1001110011011110011100101001010001101000000101000011000101100111111101012112212121111221111122222121122112221122212211111111222211122122121122221111111111111111", "positions_angstrom": [[0.527, 6.653, 14.418], [4.109, 6.675, 7.391], [1.584, 4.051, 7.914], [9.301, 10.461, 11.888], [7.337, 5.847, 11.012], [2.296, 4.868, 10.963], [2.352, 7.379, 5.638], [8.678, 5.124, 7.531], [3.9, 2.292, 9.759], [8.216, 3.8, 9.504], [1.629, 8.667, 6.358], [10.424, 8.192, 14.57], [1.302, 0.607, 11.914], [1.794, 9.084, 9.504], [7.814, 8.257, 11.923], [1.655, 8.47, 7.984], [7.398, 9.168, 8.447], [3.721, 7.412, 11.348], [7.955, 9.765, 11.395], [3.187, 3.723, 11.705], [3.836, 0.393, 6.216], [2.869, 3.189, 7.446], [4.722, 10.116, 13.31], [0.127, 3.354, 7.75], [6.741, 7.049, 11.941], [7.943, 5.652, 6.167], [7.91, 9.407, 5.347], [0.502, 9.001, 10.49], [6.96, 10.434, 7.527], [0.406, 8.926, 13.203], [5.672, 6.67, 7.81], [6.789, 10.482, 5.906], [5.194, 10.15, 5.666], [2.15, 0.165, 9.387], [3.023, 8.385, 10.258], [5.534, 3.272, 6.572], [0.306, 9.85, 11.893], [0.074, 8.82, 5.87], [6.182, 8.06, 8.506], [6.534, 6.389, 6.479], [7.602, 4.289, 5.295], [2.514, 9.981, 5.964], [3.943, 3.288, 6.216], [4.577, 10.459, 10.482], [9.007, 8.393, 6.073], [5.19, 0.322, 11.955], [3.984, 0.674, 7.821], [2.973, 6.073, 6.385], [8.116, 2.613, 7.198], [3.692, 1.853, 5.462], [1.246, 5.378, 12.09], [1.665, 4.356, 9.543], [9.042, 3.619, 8.045], [3.614, 4.779, 5.562], [7.008, 1.477, 5.262], [5.347, 7.586, 11.322], [8.846, 6.849, 5.52], [3.415, 5.978, 10.639], [2.762, 5.127, 14.405], [8.65, 8.45, 7.671], [5.913, 5.393, 8.779], [3.653, 0.75, 9.383], [6.783, 0.261, 11.801], [1.312, 5.337, 13.755], [4.476, 2.981, 11.099], [6.876, 4.709, 9.945], [6.554, 6.651, 13.505], [5.843, 3.76, 10.758], [7.038, 2.917, 6.032], [7.951, 9.722, 9.797], [1.665, 5.462, 7.136], [3.155, 7.586, 12.835], [0.469, 5.939, 23.732], [9.31, 5.973, 20.117], [2.791, 4.164, 19.528], [8.109, 7.68, 21.723], [5.389, 0.685, 21.918], [0.47, 3.989, 14.203], [8.153, 2.428, 23.678], [3.884, 0.664, 18.051], [0.464, 2.439, 23.737], [4.984, 9.397, 18.277], [2.474, 7.591, 19.603], [7.132, 7.195, 15.327], [5.232, 6.118, 18.288], [0.462, 9.442, 23.738], [6.861, 4.18, 23.305], [8.141, 7.556, 19.491], [9.018, 9.437, 20.056], [3.506, 1.629, 14.985], [4.16, 5.987, 20.05], [6.339, 0.3, 18.946], [8.109, 4.177, 21.72], [8.153, 9.425, 23.684], [5.388, 4.185, 21.915], [1.611, 7.69, 23.309], [0.139, 0.687, 21.921], [2.496, 0.679, 19.558], [2.859, 7.696, 21.722], [4.137, 2.373, 20.091], [6.276, 7.961, 18.898], [8.109, 0.676, 21.725], [5.388, 7.688, 21.917], [9.344, 2.385, 20.132], [5.313, 2.21, 18.364], [0.136, 7.689, 21.922], [4.273, 2.435, 22.204], [6.86, 7.68, 23.308], [3.95, 9.45, 20.086], [5.361, 6.588, 16.253], [1.609, 0.69, 23.312], [8.158, 5.924, 23.678], [9.524, 2.434, 22.207], [5.721, 1.96, 16.448], [5.712, 2.433, 23.732], [2.905, 9.441, 23.683], [4.579, 4.16, 18.19], [1.399, 9.394, 19.61], [8.401, 4.187, 19.541], [0.142, 9.299, 17.837], [5.289, 0.515, 15.133], [9.084, 0.396, 17.837], [1.658, 2.504, 19.73], [8.143, 0.796, 19.604], [2.86, 4.188, 21.719], [2.91, 5.94, 23.673], [2.907, 2.443, 23.681], [9.526, 5.934, 22.206], [7.802, 5.546, 15.952], [1.216, 0.604, 17.827], [1.646, 5.776, 19.833], [9.522, 9.436, 22.21], [6.858, 0.68, 23.309], [7.096, 2.694, 19.117], [5.716, 5.933, 23.729], [4.277, 5.936, 22.201], [8.964, 8.018, 17.794], [0.138, 4.184, 21.921], [2.005, 4.298, 17.577], [1.173, 7.567, 17.96], [1.614, 4.187, 23.307], [4.272, 9.437, 22.208], [5.711, 9.433, 23.736], [2.859, 0.694, 21.726], [8.803, 8.094, 14.72], [2.286, 1.149, 13.508], [0.421, 9.064, 15.838], [7.99, 2.683, 13.157], [4.869, 1.902, 12.23], [9.207, 4.571, 14.962], [2.875, 3.315, 16.019], [4.049, 7.0, 14.625], [8.184, 0.548, 16.067], [9.526, 4.081, 17.825], [5.569, 9.416, 16.265], [7.074, 5.607, 18.952], [7.152, 0.68, 14.394], [0.275, 2.416, 17.737], [0.191, 5.819, 17.68], [3.817, 7.693, 18.082]]}, "structure_after_r2SCAN": {"cell_angstrom": [10.5, 10.5, 29.0], "elements": "O O Si O O Si O O O O Si Si O Si O O Si Si Si O Si O O O Si Si O O O O Si Si O O O O Si O O O O O Si O Si Si O Si O O O O Si O O O O O O O O Si O Si Si Si O O Si O O O O O Hf O O O O O O Hf Hf Hf Hf O Hf Hf O O O O O O O Hf O Hf O O O O O O Hf O Hf Hf O O Hf O Hf O O O O O Hf Hf Hf O O Hf O O O Hf O O O Hf Hf O O Hf O O O O Hf Hf O O O Hg O Hg O Hg Hg Hg Hg O O O O Hg Hg O", "tags": "1001110011011110011100101001010001101000000101000011000101100111111101012112212121111221111122222121122112221122212211111111222211122122121122221111111111111111", "positions_angstrom": [[0.284, 6.073, 14.42], [4.109, 6.675, 7.391], [1.584, 4.051, 7.914], [9.346, 10.248, 11.917], [7.383, 5.886, 10.931], [2.141, 4.761, 10.954], [2.352, 7.379, 5.638], [8.678, 5.124, 7.531], [3.864, 2.303, 9.784], [8.228, 3.793, 9.5], [1.629, 8.667, 6.358], [10.348, 7.656, 14.511], [1.39, 0.003, 12.168], [1.8, 9.079, 9.503], [7.476, 8.337, 11.938], [1.655, 8.47, 7.984], [7.398, 9.168, 8.447], [3.543, 7.351, 11.373], [7.912, 9.77, 11.392], [3.3, 3.882, 11.678], [3.836, 0.393, 6.216], [2.869, 3.189, 7.446], [4.989, 9.972, 13.093], [0.127, 3.354, 7.75], [6.629, 6.962, 11.89], [7.943, 5.652, 6.167], [7.91, 9.407, 5.347], [0.457, 8.83, 10.39], [6.96, 10.434, 7.527], [0.111, 8.254, 13.014], [5.672, 6.67, 7.81], [6.789, 10.482, 5.906], [5.194, 10.15, 5.666], [2.142, 0.178, 9.44], [3.038, 8.513, 10.366], [5.534, 3.272, 6.572], [0.25, 9.408, 11.907], [0.074, 8.82, 5.87], [6.182, 8.06, 8.506], [6.534, 6.389, 6.479], [7.602, 4.289, 5.295], [2.514, 9.981, 5.964], [3.943, 3.288, 6.216], [4.688, 10.5, 10.389], [9.007, 8.393, 6.073], [5.305, 0.4, 11.834], [3.984, 0.674, 7.821], [2.973, 6.073, 6.385], [8.116, 2.613, 7.198], [3.692, 1.853, 5.462], [0.991, 4.916, 12.082], [1.613, 4.184, 9.544], [9.042, 3.619, 8.045], [3.614, 4.779, 5.562], [7.008, 1.477, 5.262], [5.163, 7.256, 11.29], [8.846, 6.849, 5.52], [2.906, 6.101, 10.567], [2.416, 4.516, 14.383], [8.65, 8.45, 7.671], [5.913, 5.393, 8.779], [3.651, 0.764, 9.373], [6.916, 0.503, 11.679], [0.988, 4.759, 13.718], [4.499, 3.012, 11.085], [6.899, 4.71, 9.918], [6.549, 6.431, 13.406], [5.894, 3.739, 10.75], [7.038, 2.917, 6.032], [7.961, 9.688, 9.807], [1.665, 5.462, 7.136], [3.026, 7.451, 12.896], [1.133, 5.217, 23.418], [9.958, 5.228, 19.797], [3.418, 3.554, 19.261], [8.773, 6.958, 21.409], [6.053, -0.037, 21.604], [0.02, 3.448, 14.105], [8.817, 1.706, 23.364], [4.519, -0.07, 17.668], [1.128, 1.717, 23.423], [5.613, 8.689, 18.05], [3.12, 6.896, 19.323], [6.977, 6.864, 15.278], [5.851, 5.355, 17.877], [1.126, 8.72, 23.424], [7.525, 3.457, 22.991], [8.721, 6.756, 19.221], [9.692, 8.715, 19.661], [3.814, 0.973, 15.026], [4.811, 5.252, 19.712], [6.947, -0.409, 18.682], [8.773, 3.455, 21.406], [8.817, 8.703, 23.369], [6.052, 3.462, 21.601], [2.275, 6.968, 22.995], [0.802, -0.035, 21.607], [3.14, 0.026, 19.254], [3.523, 6.974, 21.408], [4.768, 1.622, 19.769], [7.079, 7.245, 18.058], [8.773, -0.046, 21.411], [6.052, 6.966, 21.603], [9.971, 1.679, 19.802], [5.928, 1.51, 18.083], [0.8, 6.967, 21.608], [4.937, 1.713, 21.89], [7.524, 6.958, 22.994], [4.641, 8.754, 19.789], [5.295, 5.755, 15.819], [2.273, -0.033, 22.998], [8.822, 5.202, 23.364], [10.188, 1.712, 21.892], [6.307, 1.385, 16.125], [6.376, 1.711, 23.418], [3.568, 8.719, 23.368], [5.166, 3.412, 17.866], [2.063, 8.727, 19.378], [8.992, 3.488, 19.28], [0.71, 8.616, 17.734], [5.618, -0.058, 14.996], [9.612, -0.368, 17.513], [2.31, 1.87, 19.321], [8.76, 0.098, 19.305], [3.524, 3.466, 21.405], [3.574, 5.218, 23.359], [3.571, 1.721, 23.367], [10.19, 5.212, 21.892], [7.657, 5.239, 16.273], [1.757, -0.052, 17.598], [2.242, 5.146, 19.577], [10.186, 8.714, 21.895], [7.522, -0.042, 22.995], [7.744, 1.975, 18.729], [6.38, 5.211, 23.415], [4.94, 5.214, 21.886], [9.843, 7.005, 17.662], [0.802, 3.462, 21.607], [2.665, 3.999, 17.342], [1.953, 7.02, 17.554], [2.278, 3.465, 22.993], [4.936, 8.715, 21.894], [6.375, 8.711, 23.422], [3.523, -0.028, 21.412], [8.744, 7.68, 14.83], [2.452, 0.427, 13.704], [0.602, 8.542, 15.628], [8.488, 1.93, 13.354], [4.811, 1.897, 12.225], [8.906, 4.124, 15.203], [3.278, 2.767, 15.878], [3.848, 6.402, 14.476], [8.7, -0.245, 15.748], [10.081, 3.448, 17.486], [5.997, 8.671, 15.881], [7.559, 4.919, 19.014], [7.517, 0.084, 14.149], [0.78, 1.74, 17.427], [0.836, 5.242, 17.364], [4.527, 6.982, 17.88]]}, "run_times": ["melt and quench of 2 cells with the learned potential PET-MAD, 64 runs (160 atoms): 2,447 to 7,797 s each on 4 vCPUs (AMD EPYC, Intel Xeon).", "r²SCAN relaxation, 121 runs (160 atoms): 114 to 1,939 s each on 16 vCPUs (AMD EPYC, Intel Xeon).", "HSE06 single point, 3 runs (160 atoms): 553 to 1,151 s each on 16 vCPUs (AMD EPYC, Intel Xeon)."]}